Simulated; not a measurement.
{"title": "On bare CaO(100), Hhfac hands one hfac to one Ca atom, while the rest of it bonds to an O atom", "sort": "barrier of a ligand's transfer to an oxide", "process": "A model of a step in thermal atomic layer etching. Materials and reagents are varied systematically, so this pair needn't be a known or workable etch.", "equation": "O* + Hhfac → O–H* + hfac*", "notation": "A star marks what is bound to the surface. Each gas is the one written molecule, though some would condense or form dimers, as those of Al and Ga do strongly. hfac is hexafluoroacetylacetonate.", "surface": "bare CaO(100). The reacting atom is one of the top Ca atoms, chosen for its low coordination. It starts with 5 O as neighbours. Only paths that hand the ligand to that atom were searched.", "series": [{"series": "On oxides, Hhfac hands one hfac to a metal atom, while the rest of it bonds to an O atom", "what_changes": "the surface", "here": "bare CaO(100)"}, {"series": "On the (100) face of a rock-salt oxide, Hhfac hands one hfac to a metal atom, while the rest of it bonds to an O atom", "what_changes": "the compound", "here": "CaO"}, {"series": "On bare CaO(100), HL hands one L to one Ca atom, while the rest of it bonds to an O atom", "what_changes": "the ligand L", "here": "hfac"}], "method": {"slab": "The slab was cut from the crystal, at r²SCAN+rVV10's lattice, as a stoichiometric and nonpolar one whose ending the learned potential PET-MAD chose. Both its sides were relaxed in r²SCAN+rVV10 before its lowest atoms were held. For this record DFT relaxed all but the 24 held atoms of the slab's 96 (Ca₄₈O₄₈), in a periodic cell of 12.19 by 12.19 Å at 67° (1.37 nm²) that is 27.5 Å high.", "dft": "Plane-wave PAW DFT, with a cutoff of 570 eV (around which the plane waves fade out), the Γ point alone, Gaussian smearing of 0.02 eV and a dipole correction. Each gas is one molecule in a box, at the same cutoff. Structures were converged on r²SCAN+rVV10's own forces, to 0.03 eV/Å unless a doubt says otherwise, by our optimiser, in which a learned potential only chooses the next point. Each energy is then a single point with a search for lower electronic states, magnetic ones included. The values in HSE06-D3(BJ), rev-vdW-DF2, RPBE and ωB97M-V are such single points on r²SCAN+rVV10's structures, and not those methods' own minima or saddles. RPBE has no dispersion term, so can put a state that dispersion binds, as it does a large adsorbed molecule, far too high.", "search": "Paths were searched with the potential PET-MAD (PET-MAD-S 1.6, learned from r²SCAN without spin), with D3(BJ) added. From 16 choices of reacting atoms it relaxed 224 poses with the bonds half made, tried to climb from 44 of them to saddles, and drove the bonds from 20 other starts, and found 29 paths, repeats included. The choices were of these sorts: H goes to a bridging O of the same Ca atom; H goes to a bridging O that isn't bonded to that Ca atom. One of the lowest paths was then tried in DFT. A lower path, or another reaction altogether, may exist. Any barrier between the gas and the path's start wasn't searched for in DFT."}, "known_errors": ["This sort of step hasn't been checked against measurements on surfaces.", "A search with twice the effort and another seed led DFT to a highest saddle or a product over 0.1 eV lower in 8 of 28 repeated cases (by up to 1.19 eV), and to another sort of outcome in 3. On bare oxides alone, it found a lower one in 4 of 7. A finer k-mesh changed 14 cases' energies by 0.003 eV on average (0.4% of their mean size), and by at most 0.01.", "Molecules and crystals passed our check of the changes between like cases, against measured or tabulated enthalpies, which include the vibrations that these energies lack. r²SCAN+rVV10's mean errors, with their shares of the enthalpies' mean size, were 0.17 eV (5%) for 19 sublimations of halides, 0.10 eV (9%) for 13 gaseous dimers and adducts, 0.31 eV (33%) for 9 gas reactions that each exchange two to four F for Cl (half of it from InF₃ alone) and 0.33 eV (35%) for 4 reactions that form gaseous acetylacetonates. In the first two groups its values mostly lie above the enthalpies. On r²SCAN+rVV10's structures the four shares were 4, 8, 50 and 52% in HSE06-D3(BJ); 11, 10, 39 and 46% in rev-vdW-DF2; 43, 42, 41 and 53% in RPBE; 4, 5, 35 and 24% in ωB97M-V.", "Energies are electronic ones, extrapolated to no smearing, with no zero-point, thermal or entropy terms and no spin–orbit coupling. They hold for this slab and coverage, and the slab's size wasn't varied for this case."], "reacting_bonds": {"site_and_mechanism": "H goes to a bridging O of the same Ca atom", "bonds_to_form": ["O98–Ca41", "H97–O79"], "bonds_to_break": ["H97–O110"], "bonds_free_to_break_or_stay": ["O79–Ca41"]}, "outcome": "No barrier was found along this path. DFT followed it downhill to the reacted state. It starts 0.23 eV below the reactants apart, with the gas's nearest atom 3.5 Å from one of the surface's.", "values": [{"quantity": "barrier from the path's start to its end", "definition": "No saddle was found, in r²SCAN+rVV10. The other methods didn't test that.", "eV": {"r²SCAN+rVV10": 0.0}}, {"quantity": "reaction energy", "definition": "The energy of the path's end less that of the reactants apart. It's negative where the step releases energy. The product is the minimum in which this path ends, and may not be the lowest.", "eV": {"r²SCAN+rVV10": -3.14, "HSE06-D3(BJ)": -3.07, "rev-vdW-DF2": -2.68, "RPBE": -1.4, "ωB97M-V": -3.14}, "agreement": "The slab's 4 methods with dispersion agree on the sign, and span 0.46 eV, or 15% of r²SCAN+rVV10's value. RPBE, without dispersion, has the same sign as r²SCAN+rVV10."}], "states": {"about": "All of these are r²SCAN+rVV10's, unless a key names another method. An atom's number is its place in the cell, and a bonded neighbour is any atom within about 1.3 times the sum of the covalent radii, which at a saddle can be a mere contact. Energies count from the surface before the step, with any arriving gas far away. Stiff vibrations are the harmonic ones above 1300 cm⁻¹, of the atoms around the reacting bonds alone. A slab's gap and edges are those of the whole thin slab at its k-points, surface states and underside included, so they aren't the material's own. Where a molecule has no bound empty level, its LUMO is a state of its box. The dipole is the whole cell's, and is positive where its positive end is on top.", "in_order": [{"state": "the surface before the step", "is": "a minimum", "lengths_Å": {"O79–Ca41": 2.39}, "bonded_neighbours_Å": {"Ca41": "O55 2.35, O77 2.39, O81 2.39, O76 2.39, O79 2.39", "O79": "Ca24 2.34, Ca43 2.39, Ca42 2.39, Ca46 2.39, Ca41 2.39"}, "bader_charges_e": {"Ca41": 1.54, "O79": -1.54}, "gap_eV": {"r²SCAN+rVV10": 3.33, "HSE06-D3(BJ)": 4.01}, "band_edges_from_the_vacuum_eV": {"r²SCAN+rVV10": {"highest_filled": -4.25, "lowest_empty": -0.92}, "HSE06-D3(BJ)": {"highest_filled": -4.85, "lowest_empty": -0.83}}, "dipole_e_Å": 0.01}, {"state": "the arriving gas", "is": "a molecule of C₅H₂O₂F₆", "lengths_Å": {"H97–O110": 1.01}, "stiff_vibrations_per_cm": [1388, 1543, 1665, 2895], "bonded_neighbours_Å": {"H97": "O110 1.01", "O98": "C99 1.23", "O110": "H97 1.01, C105 1.31"}, "bader_charges_e": {"H97": 0.65, "O98": -1.15, "O110": -1.16}, "homo_lumo_gap_eV": {"r²SCAN+rVV10": 3.76, "HSE06-D3(BJ)": 4.67}}, {"state": "the path's start", "is": "no minimum, but the point from which DFT's free relaxation began, as the potential's search placed it", "energy_eV": -0.23, "lengths_Å": {"O98–Ca41": 3.78, "H97–O79": 3.52, "H97–O110": 1.01, "O79–Ca41": 2.39}}, {"state": "the path's end", "is": "a minimum", "energy_eV": -3.14, "lengths_Å": {"O98–Ca41": 2.49, "H97–O79": 0.97, "H97–O110": 2.08, "O79–Ca41": 2.5}, "stiff_vibrations_per_cm": [1561, 1655, 3625], "bonded_neighbours_Å": {"Ca41": "O77 2.30, O76 2.40, O81 2.41, O55 2.43, O98 2.49, O79 2.50", "O79": "H97 0.97, Ca24 2.38, Ca42 2.47, Ca43 2.50, Ca41 2.50, Ca46 2.55", "H97": "O79 0.97", "O98": "C99 1.24, Ca41 2.49", "O110": "C105 1.24, Ca43 2.48"}, "bader_charges_e": {"Ca41": 1.56, "O79": -1.4, "H97": 0.58, "O98": -1.23, "O110": -1.23, "sum over the atoms from the gas": -0.42}, "gap_eV": {"r²SCAN+rVV10": 1.95, "HSE06-D3(BJ)": 2.96}, "dipole_e_Å": -0.59, "other_bonds_since_the_reactants": "Ca39–F109, Ca43–O110, Ca44–F103, Ca45–F101, Ca46–C99, Ca46–C104, Ca46–C105 and Ca47–F108 formed"}]}, "structures": {"about": "Positions in Å of the reacting groups and the atoms that hold them, with the vacuum along +z. The minima and saddles are r²SCAN+rVV10's. The slab is periodic in its plane, so two bonded atoms may be printed a cell apart.", "the path's start": "Ca24 7.97 3.29 10.76; Ca39 9.38 10.31 13.12; Ca41 8.45 5.63 13.14; Ca42 10.32 2.82 13.12; Ca43 7.50 0.94 13.13; Ca44 6.57 8.44 13.12; Ca45 3.75 6.57 13.12; Ca46 5.63 3.75 13.13; Ca47 2.81 1.88 13.12; O55 8.44 5.63 10.77; O76 10.79 5.16 13.09; O77 8.91 7.97 13.09; O79 7.97 3.29 13.12; O81 6.10 6.10 13.11; H97 8.36 3.95 16.55; O98 8.93 5.43 16.88; C99 8.29 5.68 17.90; C100 8.52 7.04 18.59; F101 8.41 6.94 19.92; F102 9.72 7.53 18.31; F103 7.60 7.92 18.17; C104 7.31 4.82 18.47; C105 7.10 3.62 17.86; C106 6.07 2.61 18.36; F107 5.41 3.07 19.43; F108 5.18 2.35 17.40; F109 6.67 1.47 18.70; O110 7.73 3.20 16.80; H111 6.76 5.10 19.36", "the path's end": "Ca24 7.97 3.28 10.73; Ca39 9.36 10.31 13.15; Ca41 8.46 5.73 13.21; Ca42 10.42 2.79 13.12; Ca43 7.48 0.83 13.21; Ca44 6.55 8.44 13.15; Ca45 3.75 6.57 13.14; Ca46 5.50 3.78 13.07; Ca47 2.81 1.86 13.14; O55 8.44 5.61 10.79; O76 10.78 5.15 13.09; O77 8.91 7.99 13.09; O79 8.00 3.27 13.10; O81 6.08 6.07 13.05; H97 7.95 3.29 14.07; O98 7.76 4.84 15.43; C99 6.57 4.83 15.76; C100 5.95 6.19 16.17; F101 4.67 6.35 15.73; F102 5.91 6.30 17.50; F103 6.66 7.24 15.71; C104 5.70 3.73 15.90; C105 6.07 2.38 15.76; C106 4.97 1.36 16.16; F107 4.90 1.27 17.50; F108 3.73 1.71 15.73; F109 5.22 0.12 15.70; O110 7.18 1.90 15.43; H111 4.68 3.93 16.21"}, "run_times": ["search for a molecule's low forms with the learned potential OrbMol-v2 (15 atoms): 82 s on 8 vCPUs (AMD EPYC).", "search for the step's paths with the learned potential PET-MAD and D3(BJ) (111 atoms): 4,013 s on 16 vCPUs (Intel Xeon).", "r²SCAN+rVV10 relaxation, with the learned potential PET-MAD choosing the steps, 7 runs (96 to 111 atoms): 33 to 330 s each on 16 vCPUs (AMD EPYC, Intel Xeon).", "r²SCAN+rVV10 single point, with a search for lower electronic states, 9 runs (96 to 111 atoms): 51 to 173 s each on 16 vCPUs (AMD EPYC, AMD EPYC 9755, Intel Xeon, Intel Xeon 6975P-C).", "r²SCAN+rVV10 relaxation of a molecule in the DFT code, with the learned potential PET-MAD choosing the steps (15 atoms): 44 s on 8 vCPUs (AMD EPYC).", "r²SCAN+rVV10 single point of a molecule in the DFT code, with a search for lower electronic states (15 atoms): 38 s on 8 vCPUs (AMD EPYC).", "r²SCAN+rVV10 search for saddles and their ends in the DFT code, with the learned potential PET-MAD choosing the steps (111 atoms): 493 s on 16 vCPUs (Intel Xeon).", "rev-vdW-DF2 single point of a molecule in the DFT code, with a search for lower electronic states (15 atoms): 22 s on 8 vCPUs (AMD EPYC).", "RPBE single point of a molecule in the DFT code, with a search for lower electronic states (15 atoms): 12 s on 8 vCPUs (AMD EPYC).", "HSE06-D3(BJ) single point of a molecule in the DFT code, with a search for lower electronic states, 2 runs (15 atoms): 17 to 19 s each on one H200.", "ωB97M-V single point of a molecule in the DFT code, with a search for lower electronic states, 2 runs (15 atoms): 18 to 22 s each on one H200.", "rev-vdW-DF2 single point, with a search for lower electronic states, 3 runs (96 to 111 atoms): 46 to 96 s each on 16 vCPUs (AMD EPYC, AMD EPYC 9755).", "RPBE single point, with a search for lower electronic states, 3 runs (96 to 111 atoms): 28 to 85 s each on 16 vCPUs (AMD EPYC, Intel Xeon, Intel Xeon 6975P-C).", "HSE06-D3(BJ) single point, with a search for lower electronic states (96 atoms): 23 s on one H200.", "ωB97M-V single point, with a search for lower electronic states (96 atoms): 26 s on one H200.", "HSE06-D3(BJ) single point, with a search for lower electronic states (111 atoms): 382 s on 16 vCPUs (Intel Xeon 6975P-C).", "ωB97M-V single point, with a search for lower electronic states (111 atoms): 1,687 s on 16 vCPUs (AMD EPYC 9755).", "r²SCAN+rVV10 force constants by finite differences in the DFT code, 2 runs (96 to 111 atoms): 880 to 1,100 s each on 16 vCPUs (AMD EPYC 9755, Intel Xeon).", "r²SCAN+rVV10 force constants by finite differences in the DFT code (15 atoms): 146 s on 8 vCPUs (AMD EPYC).", "search for low forms with the learned potential PET-MAD and D3(BJ), 4 runs (97 to 111 atoms): 1,175 to 1,830 s each on 16 vCPUs (AMD EPYC, Intel Xeon).", "search for low forms with the learned potential PET-MAD and D3(BJ) (96 atoms): 1,881 s on 32 vCPUs (AMD EPYC).", "HSE06-D3(BJ) single point, with a search for lower electronic states (111 atoms): 16 s on one H100.", "ωB97M-V single point, with a search for lower electronic states (111 atoms): 44 s on one H100.", "r²SCAN+rVV10 relaxation of a molecule in the DFT code, with the learned potential OrbMol-v2 choosing the steps (15 atoms): 27 s on 16 vCPUs (AMD EPYC).", "r²SCAN+rVV10 single point of a molecule in the DFT code, with a search for lower electronic states (15 atoms): 29 s on 16 vCPUs (AMD EPYC).", "rev-vdW-DF2 single point of a molecule in the DFT code, with a search for lower electronic states (15 atoms): 20 s on 16 vCPUs (AMD EPYC).", "RPBE single point of a molecule in the DFT code, with a search for lower electronic states (15 atoms): 13 s on 16 vCPUs (AMD EPYC)."]}